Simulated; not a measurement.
{"formula": "ScSe2", "space_group": "C2/m", "property": "surface energy and band edges", "of": {"face": "(2 0 1)", "termination": "Se, with Se at 0.77 Å and Sc at 1.31 Å beneath it as cut"}, "method": {"name": "r²SCAN on a slab, with HSE06 for the band edges that are marked so", "program": "dft", "known_error": "In our tests on ten faces, ionisation energies were on average 0.4 eV off in HSE06 and 0.8 in r²SCAN, and up to 1.1 and 1.7 too low (MgO), and seven faces' affinities 0.3 and 0.4 eV off on average, and up to 0.9 and 1.2; the surface energy is untested."}, "notes": ["The cut breaks 5.3 Sc–Se (2.69 Å) and 2.7 Se–Se (2.38 Å) bonds per nm², for the two new faces together.", "The slab is bare and stoichiometric. A learned potential (PET-OMat) chose its cut and starting positions, from which r²SCAN relaxed it, with its middle held. A reconstruction may have been missed."], "caution": "Some of these results are doubtful; see the notes after them.", "values": {"surface_energy_J_per_m2": 0.5, "ionisation_energy_eV": 5.88, "electron_affinity_eV": 5.48, "ionisation_energy_hse06_eV": 6.16, "electron_affinity_hse06_eV": 5.26, "gap_at_face_eV": 0.41, "tensile_surface_stress_averaged_over_directions_N_per_m": 0.4, "outer_atoms_move_out_from_slab_middle_A": {"Se": {"least": -0.74, "greatest": -0.09}}}, "structure": {"cell": {"a": 14.258, "b": 3.891, "c": 5.368, "beta": 99.61}, "sites": [["Sc", "4i", 0.1761, 0, 0.2168], ["Se", "4i", 0.1872, 0, 0.7228], ["Se", "4i", 0.459, 0, 0.7884]], "relaxed_in": "r²SCAN", "starting_structure": "a calculated one from the Alexandria database", "slab": {"atoms": 72, "thickness_A": 23.5, "surface_cell": {"a": 3.89, "b": 19.23, "gamma": 90.0}}}, "ground_state": {"method": "r²SCAN", "program": "dft", "energy_above_hull_meV_per_atom": 58, "magnetic_order": "none"}, "notes_on_the_results": {"notes": ["Relaxing forms new Se–Se bonds of 2.39 Å in place of severed ones, and doubles the face's cell.", "It moves Se atoms by up to 2.3 Å, so the values are of a face that has rearranged, and may no longer end as it was cut.", "The surface stress isn't converged with thickness: a thinner slab gives 0.2 N/m.", "The remaining notes are on the crystal's structure and ground state.", "In r²SCAN, a gap as narrow as this crystal's is often half the real one, or less."]}, "run_times": {"this_property": ["The learned potential PET-OMat, first guess at the structure, which DFT may not use (6 atoms): 7 s on 4 vCPUs (AMD EPYC).", "The learned potential PET-OMat, screening and relaxations of candidate slabs, 3 runs (at most 128 atoms): from 39 s (1 face) to 2.7 min (14 faces) on 16 vCPUs, summing to 4.4 min.", "r²SCAN relaxation in a fixed cell, 6 runs (cell with vacuum): from 14 s (18 atoms, 18 k-points, 4 steps) to 2.0 min (72 atoms, 12 k-points, 8 steps) on 16 vCPUs (AMD EPYC), summing to 4.7 min.", "r²SCAN single point, 7 runs: from 13 s (6 atoms, 224 k-points) to 50 s (18 atoms, 32 k-points, cell with vacuum) on 4 vCPUs (AMD EPYC), summing to 2.7 min.", "r²SCAN single point, 5 runs (cell with vacuum): from 16 s (48 atoms, 5 k-points) to 70 s (72 atoms, 16 k-points) on 16 vCPUs (AMD EPYC), summing to 2.9 min.", "r²SCAN single point with band energies, 3 runs (cell with vacuum): from 37 s (24 atoms, 32 k-points, bands at 32 k-points) to 2.2 min (72 atoms, 16 k-points, bands at 15 k-points) on 16 vCPUs (AMD EPYC), summing to 3.7 min.", "r²SCAN single point with band energies, 2 runs (6 atoms, bands at 1 k-point): 7 s (135 k-points) and 10 s (144 k-points) on 4 vCPUs (AMD EPYC).", "HSE06 single point with band energies (6 atoms, 135 k-points, bands at 6 k-points): 18 s on 16 vCPUs (AMD EPYC).", "HSE06 single point, 3 runs (cell with vacuum): from 35 s (18 atoms, 10 k-points) to 2.5 min (48 atoms, 5 k-points) on 16 vCPUs (AMD EPYC), summing to 4.3 min.", "Together these used 5.6 vCPU-hours.", "These runs were for 3 cuts of its faces together."]}}